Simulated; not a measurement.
{"formula": "Pb3O2I2", "space_group": "Pnma", "property": "relaxed structure and formation energy", "method": {"name": "r²SCAN+rVV10", "program": "dft"}, "notes": ["A learned potential took the relaxation's first steps, and DFT finished it. No distortion of lower symmetry was looked for, except any that an order of spins or orbitals brings, so the crystal may be unstable against one.", "The values with spin–orbit coupling rest on a further run, with no atom moved. All the others leave it out. In our tests on four compounds of Pb, formation energies lay 0.12 eV per atom below measured enthalpies on average without the coupling, and 0.03 below with it.", "The hull is built from a list of measured and predicted phases of these elements, in the same method. Most of those were relaxed by a learned potential and then loosely by DFT, which in a few left the potential's cell as it was.", "Without spin–orbit coupling, which lowers free atoms of Tl, Pb, Bi and Po, the cohesive energy is too high.", "A label such as Pb1 counts that element's sites, in the structure's order.", "The formation energy is relative to fcc Pb, O₂ molecules and solid I₂.", "Our list of phases has no other structure of this formula, so none was compared.", "The gap in r²SCAN+rVV10 is typically 20 to 30% too narrow, by our tests.", "With spin–orbit coupling a gap in r²SCAN+rVV10 is usually too narrow, so it needn't be nearer the real one than the gap without."], "caution": "Some of these results are doubtful; see the notes after them.", "structure": {"cell": {"a": 17.883, "b": 5.954, "c": 7.481}, "sites": [["Pb", "4c", 0.0279, 0.25, 0.1505], ["Pb", "4c", 0.108, 0.25, 0.7095], ["Pb", "4c", 0.3396, 0.25, 0.5253], ["O", "8d", 0.0742, 0.5001, 0.9171], ["I", "4c", 0.2406, 0.25, 0.169], ["I", "4c", 0.4353, 0.25, 0.9078]], "relaxed_in": "r²SCAN+rVV10", "before_relaxation": {"source": "a measured one from the Crystallography Open Database", "space_group": "Pnma", "cell": {"a": 17.862, "b": 5.954, "c": 7.487}, "sites": [["Pb", "4c", 0.0277, 0.25, 0.1518], ["Pb", "4c", 0.1086, 0.25, 0.7112], ["Pb", "4c", 0.3393, 0.25, 0.5249], ["O", "8d", 0.0746, 0.501, 0.9162], ["I", "4c", 0.241, 0.25, 0.1696], ["I", "4c", 0.4358, 0.25, 0.9064]]}}, "values": {"formation_energy_eV_per_atom": -1.105, "energy_above_hull_meV_per_atom": 0, "cohesive_energy_eV_per_atom": 3.66, "band_gap_eV": 2.46, "gap_is_direct": false, "least_direct_gap_eV": 2.63, "density_g_per_cm3": 7.57, "volume_Å3_per_atom": 28.45, "magnetic_order": "none", "formation_energy_with_spin_orbit_eV_per_atom": -0.99, "band_gap_with_spin_orbit_eV": 2.1, "least_direct_gap_with_spin_orbit_eV": 2.33, "dimensions_of_bonding": 3, "is_polar": false, "nearest_neighbours_Å": {"Pb–O": 2.24, "Pb–I": 3.2}, "neighbours": {"Pb1": "4 O (2 at 2.41 and 2 at 2.44 Å), 2 Pb at 3.60 and 3.61 Å and 4 I (2 at 3.61, 1 at 3.70 and 1 at 3.81 Å) [PbO₄I₄ square antiprism; 1 more I at 4.49 Å]", "Pb2": "2 O at 2.24 Å (84° apart), 3 I (1 at 3.21 and 2 at 3.82 Å) and 1 Pb at 3.60 Å [2 more I at 4.03 Å]", "Pb3": "2 O at 2.29 Å (81° apart) and 4 I (1 at 3.20, 1 at 3.33 and 2 at 3.48 Å) [PbO₂I₄ octahedron, angles 80 to 118°]", "O": "4 Pb at 2.24 to 2.44 Å", "I1": "4 Pb (1 at 3.20, 2 at 3.48 and 1 at 3.81 Å)", "I2": "7 Pb at 3.21 to 3.82 Å"}, "lowest_mixture_of_other_formulas": [{"formula": "Pb2OI2", "space_group": "C2/m", "share_of_atoms": 0.714, "formation_energy_eV_per_atom": -0.953, "structure_is_from": "Alexandria"}, {"formula": "PbO", "space_group": "P4/nmm", "share_of_atoms": 0.286, "formation_energy_eV_per_atom": -1.271, "structure_is_from": "the Materials Project"}], "energy_above_that_mixture_meV_per_atom": -61}, "measured": ["Measured at an unlisted temperature: a = 17.862 Å, b = 5.954 Å and c = 7.487 Å (Krämer and Post, Materials Research Bulletin 20, 407, 1985; COD 1530204). The relaxed volume is the same. In the measured cell, the relaxed fractional coordinates put every atom within 0.02 Å of its measured place.", "Measured: volume 28.44 Å³/atom (diffraction)."], "notes_on_the_results": {"notes": ["Through its 4 O and 4 I, Pb1 shares faces with 5 Pb, edges with 6 Pb, and corners with 6 Pb. Through its 2 O and 3 I, Pb2 shares faces with 3 Pb, edges with 3 Pb, and corners with 9 Pb (Pb–O/I–Pb 103 to 176°). Through its 2 O and 4 I, Pb3 shares faces with 2 Pb, an edge with 1 Pb, and corners with 13 Pb (Pb–O/I–Pb 105 to 176°).", "No moments survive from a start with parallel spins.", "The band gap is indirect, from the zone-boundary point k = (0, 0.5, 0) to Γ. The least direct gap lies at Γ. Here k is in the reciprocal axes of the conventional cell.", "Its band edges weren't searched for again with spin–orbit coupling, so its gap with that may be too wide."], "on_the_method": {"known_error": "On compounds with a large volume per atom in our tests, it missed measured formation enthalpies by 0.06 eV per atom and volumes by 1.7% on average. Its competing phases and elements may have used any of our builds. Put on one zero, their energies agreed within 0.13 meV per atom in nine of ten, but about one magnetic run in fifty ended in another state."}}, "run_times": {"relaxation_and_ground_state": ["r²SCAN+rVV10 single point (28 atoms, 12 k-points, spin-polarised): 10 s on 16 vCPUs (AMD EPYC).", "r²SCAN+rVV10 single point (28 atoms, 8 k-points): 18 s on 4 vCPUs (AMD EPYC).", "r²SCAN+rVV10 relaxation, 2 runs (28 atoms): 18 s (12 k-points, 8 steps) and 22 s (60 k-points, 2 steps) on 16 vCPUs (AMD EPYC).", "r²SCAN+rVV10 single point with band energies, 2 runs (28 atoms, 12 k-points): 13 s (bands at 8 k-points) and 25 s (bands at 33 k-points) on 16 vCPUs (AMD EPYC).", "r²SCAN+rVV10+SOC single point with band energies (28 atoms, 8 k-points, bands at 12 k-points): 41 s on 16 vCPUs (AMD EPYC).", "Together these used 36 vCPU-minutes."]}}